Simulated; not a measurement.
{"material": "amorphous Zr₅₇Si₄₃ oxide", "family": "amorphous high-κ oxides", "design": {"base": "Zr", "second": "Si", "second_percent": 43, "third": null, "third_percent": 0, "fourth": null, "fourth_percent": 0, "nitrogen": 0}, "nominal_atomic_percent": {"O": 66.67, "Si": 14.33, "Zr": 19.0}, "method": "One cell of this glass, which learned potentials quenched from the melt and DFT then relaxed. One cell's values scatter about the glass's. Springs kept the hot anions from pairing. So fast a quench leaves more disorder than a real glass has, and the composition may really crystallise or unmix. VASP then calculated the cells in r²SCAN+rVV10 at one k-point, without spin. A cell counts as relaxed if no force is over 0.15 eV/Å. A learned potential proposes how the ions follow a strain or a field, and directions in which it slides are pinned. That can leave one cell's modulus a fifth too high. The moduli are Voigt's averages, an upper bound. Neighbours are counted within 1.32 times the cation's usual distance to its three nearest anions, and their means are over the cations. The mean bond length averages each kind of bond's median. The formation energy is from the elements' crystals and molecules, whose runs had their own cutoff and k-meshes, with no correction. The electrons' responses are plain r²SCAN's. The spectrum is of independent electrons on a finer mesh, with the empty bands raised by HSE06's shift. Tauc's line is fitted where α is 30,000 to 200,000 per cm, and no gap is given where it ends well below the cells' lowest transitions. The index is at 633 nm, from ε∞ in a finite field, with that spectrum's dispersion.", "check_against_measurements": {"summary": "Against measurements on dense films and bulk glasses of oxides and oxynitrides, this method's mean error, and its root-mean-square error in a change, were: density 1% low and 5% (45 cases); Young's modulus 18% low and 21% (29 cases); index 1% high and 3% (34 cases); dielectric constant κ 3% low and 37% (76 cases); Tauc gap 13% low and 23% (31 cases, and 1 with no value). Over amorphous materials of all sorts, they were 1% high and 2% for 50 bond lengths, and 1% high and 13% for 53 coordination numbers. No formation energy or thermal conductivity was compared.", "properties": {"density": {"bar": "met", "least_change_taken_as_resolved": "12%"}, "Young's modulus": {"bar": "missed, with an error in a change of 21% (23% among films), against a bar of 11% and 64% for predicting no change", "least_change_taken_as_resolved": "26%"}, "refractive index": {"bar": "missed, with an error in a change of 4.1% among films, against a bar of 3.5% and 19% for predicting no change", "least_change_taken_as_resolved": "7%"}, "dielectric constant κ": {"bar": "missed, with an error in a change of 37% (45% among films), against a bar of 15% and 90% for predicting no change", "least_change_taken_as_resolved": "57%"}, "Tauc gap": {"bar": "missed, with an error in a change of 23%, against a bar of 9% and 39% for predicting no change", "least_change_taken_as_resolved": "26%"}, "mean bond length": {"bar": "missed, with an error in a change of 2.7% among films, against a bar of 2% and 22% for predicting no change", "least_change_taken_as_resolved": "4%"}, "mean coordination number": {"bar": "missed, with an error in a change of 13% (15% among films), against a bar of 10% and 69% for predicting no change", "least_change_taken_as_resolved": "17%"}}}, "known_limit": "In the comparison with measurements, five of nine films with much La or Zr had a calculated κ of 1.6 to 1.8 times the measured one, though two of LaLuO₃ had a third too little. So a rise in κ that comes from adding either may not be real.", "atoms_in_the_cell": {"O": 66, "Si": 14, "Zr": 19}, "density_g_per_cm3": 3.962, "youngs_modulus_gpa": 70.117, "mean_coordination": 5.182, "mean_bond_length_angstrom": 1.961, "formation_energy_ev_per_atom": -3.304, "static_dielectric_constant": 12.228, "refractive_index": 1.863, "tauc_gap_ev": 5.533, "bulk_modulus_gpa": 44.754, "shear_modulus_gpa": 28.299, "electronic_dielectric_constant": 3.378, "hse06_gap_between_levels_at_gamma_ev": 5.498, "failures": [], "structure_from_the_learned_potential": {"cubic_cell_side_angstrom": 11.081, "positions_angstrom": {"O": [[5.657, 9.055, 6.64], [3.703, 5.861, 2.928], [9.857, 10.753, 5.411], [3.332, 5.11, 7.812], [3.606, 8.929, 4.732], [7.92, 5.783, 6.841], [5.878, 5.171, 8.074], [4.297, 0.142, 8.538], [2.178, 9.836, 2.778], [1.247, 7.064, 3.36], [1.589, 2.58, 7.274], [2.218, 11.002, 6.271], [10.335, 6.31, 5.134], [2.94, 8.995, 7.732], [4.022, 1.694, 11.02], [1.811, 1.295, 3.723], [6.552, 9.385, 9.747], [10.874, 2.648, 2.592], [1.426, 6.544, 6.392], [4.218, 3.685, 2.035], [8.9, 0.331, 11.049], [7.296, 6.797, 2.371], [9.787, 7.583, 3.028], [7.77, 9.299, 2.993], [8.809, 4.159, 1.374], [1.385, 6.894, 9.359], [0.083, 2.848, 5.132], [8.132, 5.002, 4.286], [10.202, 7.002, 7.608], [8.259, 0.514, 8.673], [8.612, 1.839, 4.657], [5.325, 7.374, 0.46], [10.324, 8.621, 9.665], [5.831, 5.832, 4.905], [4.177, 7.495, 9.283], [7.794, 6.147, 9.607], [1.757, 0.112, 8.781], [6.449, 3.195, 3.511], [6.527, 10.906, 1.051], [8.217, 1.443, 2.275], [10.851, 4.529, 7.1], [10.502, 2.913, 10.496], [4.567, 2.85, 8.171], [8.177, 8.235, 0.378], [10.001, 2.046, 7.458], [2.046, 3.854, 3.624], [4.487, 4.481, 10.161], [2.653, 7.526, 0.696], [0.37, 9.025, 1.04], [10.574, 5.041, 2.95], [7.69, 7.576, 4.853], [5.032, 11.019, 3.9], [10.725, 10.836, 2.674], [1.784, 4.662, 1.172], [6.413, 4.839, 1.057], [4.135, 1.594, 5.51], [3.992, 9.527, 10.781], [0.42, 9.304, 7.348], [6.858, 1.755, 6.574], [8.077, 3.786, 8.692], [7.241, 10.785, 5.038], [5.149, 8.45, 2.813], [10.259, 6.013, 0.308], [8.892, 9.395, 7.774], [1.563, 0.247, 0.733], [7.125, 2.206, 10.988]], "Si": [[10.996, 6.049, 6.566], [0.897, 10.333, 1.814], [7.659, 0.949, 0.838], [1.78, 10.117, 7.559], [0.957, 2.646, 3.769], [8.231, 7.76, 3.308], [2.84, 4.54, 2.387], [10.853, 6.464, 3.617], [7.46, 5.23, 8.312], [10.245, 8.543, 8.012], [4.553, 4.406, 8.541], [0.115, 2.972, 6.774], [3.96, 7.854, 10.86], [7.378, 5.985, 5.344]], "Zr": [[3.325, 1.599, 7.333], [8.557, 0.586, 6.642], [2.998, 0.179, 10.454], [5.769, 5.038, 2.989], [5.253, 3.209, 0.296], [3.057, 11.005, 4.406], [3.054, 7.919, 3.062], [2.617, 6.913, 7.904], [8.089, 6.023, 0.481], [6.165, 1.568, 4.815], [9.054, 11.043, 3.684], [8.948, 2.245, 9.489], [8.848, 3.387, 3.311], [5.001, 9.369, 8.443], [6.425, 8.893, 1.168], [10.882, 4.087, 0.982], [8.472, 9.772, 9.82], [5.819, 9.264, 4.643], [0.515, 7.464, 11.005]]}}, "structure_relaxed_by_dft": {"cubic_cell_side_angstrom": 11.008, "positions_angstrom": {"O": [[5.688, 8.951, 6.586], [3.664, 5.833, 2.92], [9.847, 10.698, 5.341], [3.294, 4.999, 7.656], [3.606, 8.863, 4.72], [7.826, 5.912, 6.791], [5.824, 5.11, 7.975], [4.307, 0.099, 8.519], [2.163, 9.773, 2.788], [1.222, 6.99, 3.284], [1.592, 2.532, 7.303], [2.224, 10.942, 6.269], [10.228, 6.332, 5.1], [2.983, 8.917, 7.682], [3.967, 1.696, 10.963], [1.81, 1.279, 3.655], [6.558, 9.328, 9.723], [10.748, 2.603, 2.582], [1.43, 6.469, 6.284], [4.144, 3.681, 1.968], [8.776, 0.283, 0.079], [7.238, 6.744, 2.37], [9.733, 7.57, 2.943], [7.689, 9.302, 2.869], [8.701, 4.107, 1.368], [1.426, 6.809, 9.264], [0.103, 2.77, 5.119], [8.003, 5.03, 4.283], [10.16, 6.899, 7.595], [8.268, 0.469, 8.674], [8.517, 1.851, 4.665], [5.419, 7.204, 0.426], [10.313, 8.519, 9.624], [5.739, 6.038, 4.841], [4.223, 7.384, 9.18], [7.692, 6.179, 9.523], [1.768, 0.03, 8.805], [6.344, 3.235, 3.576], [6.296, 10.944, 1.033], [8.03, 1.47, 2.303], [10.773, 4.471, 7.029], [10.407, 2.878, 10.409], [4.577, 2.798, 8.33], [8.121, 8.206, 0.41], [9.929, 2.0, 7.419], [1.991, 3.845, 3.575], [4.364, 4.612, 10.111], [2.718, 7.376, 0.681], [0.473, 8.922, 0.984], [10.432, 4.986, 2.965], [7.683, 7.654, 4.774], [5.018, 10.957, 3.893], [10.628, 10.741, 2.587], [1.705, 4.727, 1.141], [6.35, 4.781, 1.058], [4.117, 1.61, 5.517], [4.113, 9.361, 10.804], [0.461, 9.185, 7.29], [6.794, 1.617, 6.621], [8.063, 3.833, 8.557], [7.231, 10.678, 4.996], [5.079, 8.43, 2.72], [10.142, 5.952, 0.292], [8.861, 9.299, 7.726], [1.598, 0.256, 0.737], [7.065, 2.229, 10.864]], "Si": [[10.922, 5.986, 6.502], [0.909, 10.251, 1.783], [7.51, 0.976, 0.845], [1.801, 10.023, 7.537], [0.929, 2.612, 3.732], [8.18, 7.779, 3.202], [2.781, 4.541, 2.341], [10.748, 6.431, 3.577], [7.399, 5.263, 8.225], [10.211, 8.443, 7.975], [4.494, 4.396, 8.503], [0.126, 2.909, 6.754], [4.032, 7.666, 10.777], [7.299, 6.09, 5.291]], "Zr": [[3.353, 1.597, 7.35], [8.524, 0.503, 6.627], [3.07, 0.101, 10.437], [5.706, 5.052, 2.977], [5.173, 3.241, 0.218], [3.046, 10.949, 4.401], [3.034, 7.871, 3.045], [2.633, 6.838, 7.781], [7.977, 6.02, 0.468], [6.154, 1.546, 4.811], [8.989, 11.0, 3.635], [8.84, 2.263, 9.405], [8.734, 3.407, 3.317], [5.041, 9.262, 8.384], [6.304, 8.918, 1.072], [10.752, 4.034, 0.972], [8.504, 9.683, 9.816], [5.8, 9.164, 4.588], [0.598, 7.299, 10.962]]}}, "run_times": ["melt and quench on the learned potential PET-MAD-S 1.6 (with VASP's single points, to correct its pressure), 6 runs (99 to 102 atoms): 5,813 to 8,524 s each on 4 vCPUs (AMD EPYC).", "r²SCAN+rVV10 relaxation in VASP, 6 runs (99 to 102 atoms): 285 to 832 s each on 16 vCPUs (AMD EPYC, Intel Xeon).", "r²SCAN response to a field in VASP, 4 runs (99 to 102 atoms): 1,248 to 2,572 s each on 16 vCPUs (AMD EPYC).", "r²SCAN+rVV10 force constants in VASP, 4 runs (99 to 102 atoms): 447 to 825 s each on 16 vCPUs (AMD EPYC, Intel Xeon).", "r²SCAN+rVV10 elastic constants in VASP, 6 runs (99 to 102 atoms): 599 to 2,055 s each on 16 vCPUs (AMD EPYC, Intel Xeon).", "HSE06 levels in VASP, 4 runs (99 to 102 atoms): 162 to 342 s each on 16 vCPUs (AMD EPYC, Intel Xeon).", "r²SCAN optical spectrum in VASP, 4 runs (99 to 102 atoms): 562 to 1,940 s each on 16 vCPUs (AMD EPYC)."]}